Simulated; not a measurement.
{"material": "amorphous SiO₂/largely crystalline HfO₂ with an oxide layer of 75% Ca and 25% La", "family": "dipole layers between amorphous silica and largely crystalline hafnia", "design": {"dopant": "La", "codopant": "Ca", "share": 75}, "added_cations_1e14_per_cm2": {"Ca": 5.44, "La": 1.81}, "method": "Learned potentials made this structure. NEP89 quenched the two films, and PET-MAD relaxed them, and then, with every mass set to 25 u, melted the middle of the stack at 5000 K, held it at 3200 K for 4.5 ps, cooled it to 1400 K in 9 ps and then to 100 K, and relaxed it. r²SCAN at 500 eV (PAW, Γ point, dipole correction) then relaxed it for up to 12 steps, towards 0.12 eV/Å. Atoms tagged 0 stayed where the potentials put them, and those tagged 2 moved as one body. The undoped stacks' and crystalline oxides' values were calculated beforehand in the DFT code, with the same PAW files. A threshold shift is the vacuum step of a blank, which is the same stack with a layer of HfO₂, less this stack's.", "check_against_measurements": "This method missed its check: for six elements, differences between mean shifts were 0.32 V off, where 0.25 was allowed and predicting no change gives 0.44. That supports a large change's direction, and not its size. The other quantities are unchecked. No measured shift was compared for Ca.", "limits": "There is no silicon channel, gate metal or fixed charge, and the layer was put at the interface by hand. The potentials have no explicit long-range electrostatics. PET-MAD's energies favour large dipoles more than r²SCAN's do, so it probably exaggerates differences between layers. The slab's free faces can set its gap. The melt's height is fixed by an assumed volume for each oxide, which the added thickness mostly repeats.", "note": "This is one small glass. Its step scatters from glass to glass by 0.6 to 1.2 V, depending on the layer, so only the mean of many is a prediction. A state's shares are as the DFT code divides it among the atoms, and another division would give other shares.", "zero_of_the_shifts": "The blank only adds HfO₂ to HfO₂, which should shift nothing, yet its vacuum step lies 0.26 ± 0.05 V from that of the stack with no layer, for an unknown cause. So the zero of these shifts is unsure by about that much, and those from the blank were mostly more negative than the measured ones.", "threshold_shift_of_all_cells_V": {"mean": -0.811, "standard_error": 0.077, "cells": 128, "mean_from_the_stack_with_no_layer": -0.547}, "r2SCAN": {"vacuum_step_hafnia_less_silica_eV": -1.636, "slab_gap_eV": 3.23, "highest_filled_state_shares": {"O": 0.94, "Si": 0.04, "Hf": 0.0, "Ca": 0.01, "La": 0.0}, "lowest_empty_state_shares": {"O": 0.43, "Si": 0.0, "Hf": 0.56, "Ca": 0.01, "La": 0.0}, "threshold_shift_V": 0.407, "largest_force_left_eV_per_angstrom": 0.094, "dopants": {"Ca": {"effective_coordination_number": 4.95, "oxygen_bond_angstrom": 2.346, "share_of_its_oxygens_on_Si": 0.5, "share_of_its_oxygens_on_Hf": 0.59}, "La": {"effective_coordination_number": 4.83, "oxygen_bond_angstrom": 2.383, "share_of_its_oxygens_on_Si": 0.44, "share_of_its_oxygens_on_Hf": 0.56}}, "Si_O_Si_bridges": 42, "oxygens_on_one_Si": 12, "O_O_bonds": 0}, "structure_from_the_learned_potentials": {"cell_angstrom": [10.5, 10.5, 29.0], "elements": "O Si O O Si Si O O O O O Si O Si O Si O O Si O O O O Si Si O Si O Si O Si O O O Si Si O O Si O O O Si O Si O Si Si Si O O O Si Si O O O Si O O O O O O O Si O O O O O O O O O Hf Hf O O O O O O O O Hf O O O O O O O Hf O O O O O O Hf Hf O O O O Hf O Hf Hf O O O Hf Hf O O O O Hf O O O Hf O Hf O O O Hf Hf Hf O Hf O Hf O Hf Hf Hf Hf O O Hf O Ca Ca O Ca Ca Ca O O O O O La Ca O O La", "tags": "10000011001001100010110110111100101010111001000100110000111000100000101021221112222212211222121221111221111112211112122111212222222222111122111111111111111111111", "positions_angstrom": [[8.509, 9.191, 9.671], [5.124, 1.172, 6.293], [5.323, 3.706, 8.631], [8.865, 1.651, 5.996], [7.66, 2.62, 6.515], [10.136, 1.412, 6.966], [5.549, 2.45, 12.858], [3.938, 0.6, 10.39], [8.237, 4.099, 6.263], [4.528, 6.225, 8.637], [7.188, 4.39, 11.85], [8.641, 9.618, 8.123], [7.549, 8.554, 5.272], [0.997, 0.537, 11.272], [3.726, 6.193, 13.873], [0.167, 6.698, 8.657], [8.772, 8.165, 7.421], [3.753, 8.69, 9.098], [3.035, 10.113, 9.542], [9.89, 0.076, 7.845], [0.179, 4.173, 10.291], [8.241, 3.156, 17.635], [0.75, 8.021, 7.861], [7.996, 5.755, 12.368], [8.543, 0.284, 12.372], [2.434, 0.303, 8.157], [7.446, 8.48, 10.682], [7.794, 7.06, 11.38], [2.274, 5.496, 13.728], [2.749, 3.696, 9.523], [5.025, 7.752, 8.682], [9.002, 6.321, 5.453], [6.204, 2.214, 10.413], [10.246, 2.674, 7.995], [9.668, 3.025, 16.844], [6.013, 2.256, 8.828], [10.008, 4.155, 15.799], [3.163, 4.462, 7.234], [0.939, 3.121, 9.334], [1.694, 5.494, 12.116], [7.372, 9.692, 11.819], [3.552, 1.296, 5.913], [1.809, 5.321, 6.932], [9.981, 0.084, 11.691], [9.44, 5.14, 6.481], [1.423, 5.681, 8.485], [2.34, 0.419, 6.547], [0.318, 5.486, 11.266], [8.935, 7.883, 5.813], [7.305, 10.165, 7.399], [1.726, 1.197, 12.547], [5.888, 5.06, 16.159], [4.047, 4.688, 8.626], [1.264, 8.144, 6.312], [5.156, 1.198, 7.931], [0.493, 4.634, 6.211], [6.136, 8.102, 9.81], [6.758, 2.799, 11.851], [1.702, 9.795, 10.492], [9.471, 5.82, 7.959], [0.996, 1.225, 6.142], [10.416, 8.448, 5.408], [9.589, 5.403, 12.321], [2.024, 6.709, 6.065], [6.22, 2.295, 5.803], [6.49, 9.203, 6.35], [7.465, 2.416, 8.119], [5.609, 8.139, 7.206], [0.032, 6.782, 10.27], [2.268, 9.375, 6.025], [1.012, 1.747, 10.146], [5.518, 10.246, 5.616], [4.352, 4.964, 23.678], [2.872, 4.966, 19.947], [6.836, 10.213, 21.911], [8.311, 3.213, 23.298], [9.193, 6.635, 19.533], [5.4, 8.511, 20.068], [7.21, 8.425, 16.122], [1.586, 3.21, 21.912], [4.354, 8.462, 23.675], [6.833, 3.214, 21.915], [9.559, 3.222, 21.71], [4.354, 1.463, 23.675], [2.534, 6.739, 18.087], [5.721, 4.964, 22.205], [4.312, 10.215, 21.718], [7.982, 4.916, 19.717], [10.263, 1.597, 16.333], [1.586, 6.71, 21.914], [1.912, 1.458, 23.725], [9.606, 1.465, 23.664], [0.146, 8.598, 16.616], [0.473, 4.96, 22.197], [7.995, 10.199, 17.987], [7.166, 8.464, 23.726], [1.911, 4.958, 23.727], [0.367, 0.127, 18.704], [2.847, 8.548, 19.848], [5.337, 1.444, 20.068], [1.651, 1.448, 17.764], [0.476, 8.459, 22.195], [4.308, 6.715, 21.72], [5.364, 5.062, 19.98], [8.084, 8.341, 19.717], [2.836, 1.471, 19.454], [4.114, 10.471, 16.218], [8.549, 1.5, 19.917], [4.019, 6.834, 19.622], [0.476, 1.459, 22.194], [7.167, 1.462, 23.725], [2.663, 9.997, 17.722], [5.442, 1.372, 15.875], [6.792, 8.44, 18.06], [4.072, 3.215, 19.571], [1.912, 8.461, 23.726], [2.653, 3.45, 17.79], [6.835, 6.713, 21.916], [1.589, 10.21, 21.909], [1.518, 4.996, 18.517], [8.052, 1.832, 12.114], [7.923, 6.585, 17.858], [9.605, 4.965, 23.671], [9.136, 3.358, 19.674], [9.606, 8.461, 23.666], [8.312, 6.711, 23.299], [4.306, 3.218, 21.72], [9.559, 6.714, 21.71], [7.164, 4.963, 23.728], [3.057, 3.209, 23.304], [8.312, 10.211, 23.296], [5.724, 1.462, 22.204], [9.562, 10.214, 21.71], [3.059, 10.209, 23.301], [0.106, 8.328, 19.931], [6.426, 5.126, 18.07], [1.108, 6.205, 14.61], [1.29, 8.437, 18.232], [3.058, 6.709, 23.304], [5.724, 8.463, 22.203], [4.048, 10.163, 19.601], [0.123, 4.913, 20.101], [0.032, 6.375, 18.017], [9.181, 10.105, 19.603], [7.644, 6.225, 13.862], [6.612, 1.476, 18.07], [4.282, 3.42, 15.791], [5.319, 6.887, 18.035], [6.079, 0.422, 13.865], [9.054, 10.031, 16.005], [1.071, 2.305, 14.398], [8.437, 0.101, 13.958], [5.236, 9.979, 17.912], [2.52, 3.911, 14.133], [2.603, 1.39, 15.969], [4.65, 9.351, 14.765], [9.671, 6.522, 15.634], [3.515, 2.368, 11.547], [5.347, 3.328, 18.077], [0.166, 3.156, 18.245], [5.589, 6.987, 14.897]]}, "structure_after_r2SCAN": {"cell_angstrom": [10.5, 10.5, 29.0], "elements": "O Si O O Si Si O O O O O Si O Si O Si O O Si O O O O Si Si O Si O Si O Si O O O Si Si O O Si O O O Si O Si O Si Si Si O O O Si Si O O O Si O O O O O O O Si O O O O O O O O O Hf Hf O O O O O O O O Hf O O O O O O O Hf O O O O O O Hf Hf O O O O Hf O Hf Hf O O O Hf Hf O O O O Hf O O O Hf O Hf O O O Hf Hf Hf O Hf O Hf O Hf Hf Hf Hf O O Hf O Ca Ca O Ca Ca Ca O O O O O La Ca O O La", "tags": "10000011001001100010110110111100101010111001000100110000111000100000101021221112222212211222121221111221111112211112122111212222222222111122111111111111111111111", "positions_angstrom": [[8.532, 9.144, 9.655], [5.124, 1.172, 6.293], [5.323, 3.706, 8.631], [8.865, 1.651, 5.996], [7.66, 2.62, 6.515], [10.136, 1.412, 6.966], [5.55, 2.356, 12.878], [3.879, 0.538, 10.44], [8.237, 4.099, 6.263], [4.528, 6.225, 8.637], [7.159, 4.306, 11.764], [8.641, 9.618, 8.123], [7.549, 8.554, 5.272], [0.937, 0.422, 11.206], [3.776, 5.783, 13.555], [0.167, 6.698, 8.657], [8.772, 8.165, 7.421], [3.753, 8.69, 9.098], [3.004, 10.082, 9.536], [9.89, 0.076, 7.845], [0.084, 4.134, 10.196], [8.023, 2.68, 17.259], [0.75, 8.021, 7.861], [7.975, 5.656, 12.252], [8.481, 0.224, 12.306], [2.434, 0.303, 8.157], [7.461, 8.406, 10.624], [7.814, 6.969, 11.278], [2.328, 5.112, 13.46], [2.674, 3.634, 9.488], [5.025, 7.752, 8.682], [9.002, 6.321, 5.453], [6.147, 2.15, 10.408], [10.246, 2.674, 7.995], [9.465, 2.552, 16.518], [6.013, 2.256, 8.828], [9.851, 3.649, 15.441], [3.163, 4.462, 7.234], [0.918, 3.07, 9.313], [1.683, 5.377, 11.93], [7.316, 9.616, 11.734], [3.552, 1.296, 5.913], [1.809, 5.321, 6.932], [9.919, -0.016, 11.645], [9.44, 5.14, 6.481], [1.423, 5.681, 8.485], [2.34, 0.419, 6.547], [0.275, 5.419, 11.172], [8.935, 7.883, 5.813], [7.305, 10.165, 7.399], [1.698, 0.974, 12.495], [5.854, 4.653, 15.807], [4.047, 4.688, 8.626], [1.264, 8.144, 6.312], [5.156, 1.198, 7.931], [0.493, 4.634, 6.211], [6.129, 8.063, 9.802], [6.729, 2.716, 11.833], [1.622, 9.708, 10.381], [9.471, 5.82, 7.959], [0.996, 1.225, 6.142], [10.416, 8.448, 5.408], [9.58, 5.332, 12.277], [2.024, 6.709, 6.065], [6.22, 2.295, 5.803], [6.49, 9.203, 6.35], [7.465, 2.416, 8.119], [5.609, 8.139, 7.206], [0.0, 6.768, 10.262], [2.268, 9.375, 6.025], [0.967, 1.714, 10.167], [5.518, 10.246, 5.616], [4.025, 4.538, 23.343], [2.588, 4.561, 19.644], [6.51, 9.787, 21.576], [7.984, 2.788, 22.962], [8.908, 6.222, 19.189], [5.118, 8.079, 19.723], [6.867, 8.207, 15.877], [1.26, 2.784, 21.577], [4.027, 8.036, 23.34], [6.507, 2.789, 21.58], [9.232, 2.796, 21.375], [4.028, 1.037, 23.34], [2.242, 6.318, 17.777], [5.395, 4.538, 21.87], [3.985, 9.79, 21.383], [7.689, 4.477, 19.325], [10.118, 1.135, 16.048], [1.26, 6.284, 21.579], [1.585, 1.032, 23.39], [9.28, 1.04, 23.329], [-0.061, 8.133, 16.257], [0.146, 4.535, 21.862], [7.734, 9.797, 17.725], [6.839, 8.039, 23.391], [1.584, 4.532, 23.392], [0.135, -0.364, 18.358], [2.567, 8.143, 19.511], [5.055, 1.04, 19.727], [1.42, 1.013, 17.431], [0.149, 8.034, 21.86], [3.981, 6.29, 21.384], [5.07, 4.656, 19.645], [7.81, 7.941, 19.464], [2.554, 1.022, 19.157], [3.896, 10.099, 15.881], [8.358, 1.079, 19.602], [3.726, 6.41, 19.275], [0.15, 1.034, 21.859], [6.84, 1.037, 23.39], [2.412, 9.579, 17.357], [5.296, 0.928, 15.535], [6.501, 8.069, 17.833], [3.796, 2.804, 19.208], [1.585, 8.036, 23.39], [2.372, 2.999, 17.559], [6.509, 6.287, 21.58], [1.262, 9.785, 21.574], [1.25, 4.564, 18.212], [8.051, 1.775, 12.011], [7.618, 6.262, 17.566], [9.278, 4.54, 23.336], [8.877, 2.941, 19.324], [9.28, 8.036, 23.331], [7.986, 6.286, 22.964], [3.98, 2.793, 21.385], [9.232, 6.288, 21.375], [6.838, 4.537, 23.393], [2.73, 2.783, 22.969], [7.986, 9.786, 22.96], [5.397, 1.037, 21.868], [9.236, 9.788, 21.375], [2.732, 9.784, 22.966], [-0.173, 7.873, 19.586], [6.168, 4.741, 17.754], [1.229, 5.626, 14.523], [1.048, 8.053, 17.912], [2.732, 6.284, 22.969], [5.398, 8.038, 21.868], [3.754, 9.769, 19.271], [-0.172, 4.489, 19.776], [-0.274, 5.884, 17.669], [8.94, 9.674, 19.29], [7.623, 6.103, 13.742], [6.35, 1.074, 17.72], [4.474, 3.026, 15.136], [5.019, 6.477, 17.657], [5.878, 0.023, 13.539], [8.819, 9.608, 15.773], [0.954, 2.098, 14.229], [8.264, 0.008, 13.862], [4.962, 9.611, 17.609], [2.588, 3.488, 13.601], [2.439, 1.041, 15.673], [4.402, 8.997, 14.414], [9.676, 6.057, 15.278], [3.367, 2.336, 11.56], [5.092, 2.945, 17.716], [-0.086, 2.724, 17.931], [5.48, 6.689, 14.722]]}, "run_times": ["melt and quench of 2 cells with the learned potential PET-MAD, 64 runs (161 atoms): 1,942 to 5,912 s each on 4 vCPUs (AMD EPYC, Intel Xeon).", "r²SCAN relaxation, 128 runs (161 atoms): 113 to 760 s each on 16 vCPUs (AMD EPYC, Intel Xeon).", "HSE06 single point, 4 runs (161 atoms): 579 to 783 s each on 16 vCPUs (AMD EPYC, Intel Xeon)."]}